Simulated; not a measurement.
{"formula": "Sr2Mg4AlSn3", "space_group": "P-4m2", "property": "optical response and colour of a metal", "method": {"name": "r²SCAN", "program": "dft", "known_error": "In our tests on 21 metals, its reflectance near 633 nm missed the measured one by 4 percentage points in the median, but by 19 to 28 in copper, TiN and AuAl₂, and in an earlier test by 38 in VN."}, "notes": ["The spectrum is that of independent particles, without local fields or spin–orbit coupling. The free electrons' damping isn't calculated, but taken as 0.1 eV. The transitions between bands are smeared by 0.1 eV, and their lifetimes, which would smooth peaks and dips, are left out.", "A reflectance is a flat surface's at normal incidence, and the colour is that of its mirror reflection in daylight. They and ε are means over polarisations. The film is free-standing and has that mean ε, and the sunlight is AM1.5G. The sphere is far smaller than the wavelength, and a value for a range is a mean over photon energy. The dip is the lowest clear local minimum from 390 to 750 nm, and its place is only rough.", "The lowest plasmon is taken as the first energy at which ε₁ rises through zero with an ε₂ under 2, or under 5 if that zero is sharp. The strongest peak of energy loss can lie far higher. Over 8 eV ε₁ often grazes zero, so the plasmon can be many eV wide, and another zero could have counted. Its energy hasn't been tested against measurement."], "structure": {"cell": {"a": 4.691, "c": 12.323}, "sites": [["Sr", "2g", 0, 0.5, 0.2544], ["Mg", "1a", 0, 0, 0], ["Mg", "1b", 0.5, 0.5, 0], ["Mg", "2g", 0, 0.5, 0.6341], ["Al", "1c", 0.5, 0.5, 0.5], ["Sn", "1d", 0, 0, 0.5], ["Sn", "2g", 0, 0.5, 0.8598]], "relaxed_in": "r²SCAN", "starting_structure": "a calculated one from the Alexandria database"}, "values": {"unscreened_plasma_energy_of_free_electrons_eV": 3.85, "least_unscreened_plasma_energy_over_polarisations_eV": 0.81, "polarisation_of_plasmon_and_onset": "across c", "lowest_plasmon_eV": 11.67, "interband_onset_eV": null, "reflectance_percent": {"450 nm": 54, "550 nm": 50, "633 nm": 42, "650 nm": 42}, "permittivity_at_633_nm": {"ε1": 11, "ε2": 15}, "dip_in_reflectance": {"wavelength_nm": 660, "reflectance_percent": 42}, "interband_ε2": {"0.5 eV": 11, "0.75 eV": 8.5, "1 eV": 6.7, "1.25 eV": 14, "1.5 eV": 13, "2 eV": 15, "3 eV": 24, "5 eV": 4.3}, "colour_CIELAB": {"L*": 75, "a*": -3, "b*": -6, "C*": 7}, "sunlight_absorbed_by_an_opaque_piece_percent": 49, "daylight_through_a_10_nm_film_percent": 22, "width_of_hyperbolic_range_eV": 0.66, "absorption_of_a_small_sphere_in_water_um2_per_um3": {"400 to 700 nm": 10, "700 to 1350 nm": 7.6}, "mean_interband_ε2_from_800_to_2500_nm": 10}, "ground_state": {"method": "r²SCAN", "program": "dft", "energy_above_hull_meV_per_atom": 57, "magnetic_order": "none"}, "notes_on_the_results": {"notes": ["The free electrons' plasma energy is 3.85 eV (4.7 across c and 0.8 along c). The plasmon is given for light polarised across c, where the crystal conducts best. That polarisation's ε₁ first rises through zero at 1.12 eV, but with an ε₂ of 11 that is too damped to count as a plasmon. The lowest zero that is sharp, or has little loss, is the plasmon at 11.67 eV.", "Up to 8 eV, the mean ε₂ of the transitions between bands has a local peak of 24 at 2.9 eV. For light polarised across c, the ε₂ of the transitions between bands is already over 1 at 0.3 eV, the lowest energy that is looked at, so no onset is given. A clear window, in which it stays under 1 just above the plasmon, is looked for only where the plasmon lies under 5 eV.", "At 633 nm, by axis, ε is 7.0 + 10i across c and 19 + 24i along c. Depending on the polarisation, it reflects 37% across c and 52% along c, a contrast of 15 points.", "Between 0.5 and 5 eV, a small sphere of it in water absorbs with its most prominent peak at 1.05 eV, where its cross-section for each volume is 8.3 μm² per μm³ and ε is −3.9 + 9.4i for the polarisation that absorbs most. By 5 eV that cross-section has risen further, to 107. The sphere's plasmon needs ε₁ near −3.5 and a small ε₂.", "From 0.3 eV, the lowest energy that is looked at, to 0.96 eV the crystal is hyperbolic: ε₁ is negative for one polarisation and positive for another, and in both larger in size than ε₂. The loss matters least at 0.36 eV, where ε is −168 + 59i across c and 23 + 9.6i along c. Its upper end is set by the negative ε₁, and just beyond it ε is −9.1 + 9.2i across c."]}, "run_times": {"this_property": ["r²SCAN single point with independent-particle optics (10 atoms, 256 k-points, 128-point k-mesh for the optics, 138 bands, k·p interpolation between the k-points): 2.1 min on 4 vCPUs (AMD EPYC)."]}}